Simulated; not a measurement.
{"formula": "Mg4As2O", "space_group": "I4/mmm", "property": "band gap under pressure", "method": {"name": "r²SCAN, from cells of slightly less and more volume with the shape and atoms relaxed, at 0 K", "program": "dft", "known_error": "In our tests of r²SCAN on nine mostly stiff crystals without moments, the gap's dE/d ln V was on average 1.0 eV from the measured one and its dE/dP 7 meV per GPa, though a soft crystal's error per GPa can be many times that."}, "notes": ["The remaining notes are on the crystal's structure and ground state.", "The gap in r²SCAN is typically 20 to 30% too narrow, by our tests."], "structure": {"cell": {"a": 4.089, "c": 13.769}, "sites": [["Mg", "4c", 0, 0.5, 0], ["Mg", "4e", 0, 0, 0.168], ["As", "4e", 0, 0, 0.3602], ["O", "2a", 0, 0, 0]], "relaxed_in": "r²SCAN", "starting_structure": "a guess, made by putting other elements into another crystal's structure, and relaxing or resizing it with learned potentials"}, "values": {"gap_slope_with_pressure_meV_per_GPa": 33.5, "gap_slope_with_log_volume_eV": -2.78, "least_direct_gap_slope_with_log_volume_eV": -2.87, "hydrostatic_bulk_modulus_GPa": 83.2}, "ground_state": {"method": "r²SCAN", "program": "dft", "energy_above_hull_meV_per_atom": 88, "band_gap_eV": 1.67, "magnetic_order": "none"}, "notes_on_the_results": {"notes": ["With 2% less and more volume (steps of 0.02 in ln V), and the shape and atoms relaxed, the pressure changes by +1.73 and −1.60 GPa, which is a bulk modulus of 83.2 GPa. Each 1% of volume changes a by 0.34% and c by 0.31%.", "The r²SCAN gap changes by +56 meV when squeezed and by −55 meV when stretched, so dE/d ln V is −2.78 eV and dE/dP is 33.5 meV per GPa.", "The least direct gap changes by +58 meV when squeezed and by −57 meV when stretched, so its dE/d ln V is −2.87 eV and its dE/dP is 34.5 meV per GPa."]}, "run_times": {"this_property": ["r²SCAN relaxation in a fixed cell, 5 runs (7 atoms, 400 k-points): from 9 s (1 step) to 16 s (4 steps) on 4 vCPUs (Intel Xeon), summing to 62 s.", "r²SCAN single point with band energies, 3 runs (7 atoms, 72 k-points, bands at 41 k-points): 5 to 6 s each on 4 vCPUs (Intel Xeon), summing to 16 s.", "Together these used 5.2 vCPU-minutes."]}}